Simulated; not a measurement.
{"formula": "Tl2ZnPdF6", "space_group": "P4/mmm", "property": "band gap", "method": {"name": "HSE06, without phonons or spin–orbit coupling", "program": "dft", "known_error": "In our one test on a magnet of a 4d or 5d metal HSE06's gap was about 2 eV wider than the measured one, and in 44 magnetic insulators of 3d metals it missed by 0.7 eV on average."}, "notes": ["Whether the gap is direct is judged in the zone of the magnetic cell, which is twice as large as the crystal's primitive cell and folds its bands.", "Excitations within a partly filled d shell can absorb light far below this gap.", "Spin–orbit coupling, which is left out, may change this gap.", "The remaining notes are on the crystal's structure and ground state.", "r²SCAN can choose the wrong magnetic order, or give one to a crystal that really has none."], "structure": {"cell": {"a": 4.236, "c": 8.36}, "sites": [["Tl", "2g", 0, 0, 0.2445], ["Zn", "1c", 0.5, 0.5, 0], ["Pd", "1d", 0.5, 0.5, 0.5], ["F", "2e", 0, 0.5, 0.5], ["F", "2f", 0, 0.5, 0], ["F", "2h", 0.5, 0.5, 0.2362]], "relaxed_in": "r²SCAN", "starting_structure": "a calculated one, made by putting other elements into a structure from the Materials Project or the Crystallography Open Database and relaxing it with the learned potential PET-OMat"}, "values": {"band_gap_eV": 3.59, "gap_type": "indirect", "least_direct_gap_eV": 3.66, "band_gap_with_spin_orbit_eV": null}, "ground_state": {"method": "r²SCAN", "program": "dft", "energy_above_hull_meV_per_atom": 8, "band_gap_eV": 1.88, "band_gap_with_spin_orbit_eV": 1.85, "magnetic_order": "antiferromagnetic"}, "notes_on_the_results": {"notes": ["HSE06 with spin–orbit coupling isn't set up here for magnets. The change that the coupling makes in r²SCAN would leave a gap of 3.55 eV, but what it does to this partly filled shell there needn't hold in HSE06."]}, "run_times": {"this_property": ["HSE06 single point with band energies (20 atoms, 32 k-points, bands at 1 k-point, spin-polarised): 73 s on 16 vCPUs (Intel Xeon)."]}}